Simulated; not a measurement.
{"formula": "NaUVO6", "space_group": "P2_1/c", "property": "refractive index and optical absorption", "method": {"name": "r²SCAN by independent particles, moved to HSE06's gap, without excitons, local fields, phonons or spin–orbit coupling", "program": "dft", "known_error": "In our tests on 54 crystals with direct gaps over 1.2 eV, it missed the refractive index measured below the gap by 3% on average, while Abbe numbers were about a quarter too high, and absorption near the edge was often only half the measured."}, "notes": ["The onsets share the error of HSE06's gap.", "The remaining notes are on the crystal's structure and ground state.", "Where empty 5f levels set the gap, that in r²SCAN can be far narrower than a hybrid functional's, and we haven't tested it against measurement.", "With spin–orbit coupling a gap in r²SCAN is usually too narrow, so it needn't be nearer the real one than the gap without."], "caution": "Some of these results are doubtful; see the notes after them.", "structure": {"cell": {"a": 6.072, "b": 8.306, "c": 10.412, "beta": 98.09}, "sites": [["Na", "4e", 0.0246, 0.2068, 0.3144], ["U", "4e", 0.4878, 0.0197, 0.1835], ["V", "4e", 0.3679, 0.6492, 0.9581], ["O", "4e", 0.1172, 0.6403, 0.988], ["O", "4e", 0.2025, 0.0829, 0.149], ["O", "4e", 0.2254, 0.0446, 0.7761], ["O", "4e", 0.37, 0.7107, 0.7888], ["O", "4e", 0.4408, 0.0629, 0.3978], ["O", "4e", 0.4582, 0.6531, 0.5083]], "relaxed_in": "r²SCAN", "starting_structure": "a calculated one from the Materials Project"}, "values": {"refractive_index_at_long_wavelengths": 1.98, "electronic_permittivity": 3.92, "refractive_index_at_589_nm": 2.04, "refractive_index_at_589_nm_by_polarisation": {"at 40° from c": 2.01, "along b": 2.04, "at 32° from a": 2.08}, "birefringence_at_long_wavelengths": 0.07, "birefringence_at_589_nm": 0.064, "abbe_number": 21, "onset_of_direct_absorption_at_1_per_μm_eV": 3.89, "onset_above_band_gap_eV": 0.04, "onset_of_direct_absorption_at_10_per_μm_eV": 4.22, "direct_absorption_at_589_nm_per_μm": 0, "efficiency_of_an_ideal_solar_cell_0.5_μm_thick_by_direct_absorption_percent": 0.1}, "ground_state": {"method": "r²SCAN", "program": "dft", "energy_above_hull_meV_per_atom": 0, "magnetic_order": "none"}, "notes_on_the_results": {"notes": ["Every transition is moved up by 1.49 eV, which makes the least direct gap 3.85 eV, as in HSE06. That is also its band gap.", "The transition across r²SCAN's least direct gap, at Γ, is weak: its Kane energy 2|p|²/m is 0.10 eV, as a mean over polarisations. The first transition at that point whose mean Kane energy is 1 eV or more lies 2.78 eV higher.", "Some polarisation reaches 1 per μm at 3.85 eV, and at 4.23 eV all of them do, a spread of 0.38 eV. The first polarisation lies nearly perpendicular to the ab plane and the last perpendicular to the bc plane, 77° apart.", "Up to 11 eV, the mean ε₂, smoothed by 0.1 eV, has peaks of 3.5 at 4.9 eV, 3.2 at 6.7 eV, 4.5 at 8.6 eV and 3.4 at 9.6 eV.", "With an empty 5f shell, the real absorption can begin far under HSE06's gap. UO₃'s begins about 1 eV under it (Wei et al., Chem. Sci. 16, 6744, 2025), and uranyl salts absorb from 2.5 eV (Skrodzki et al., Sci. Rep. 8, 11629, 2018), though our HSE06 gives UO₂F₂ a gap of 5.0 eV. If p, d or f levels of uranium form a band edge, spin–orbit coupling mixes them, which can brighten a weak or forbidden transition, though not one that parity forbids, and can shrink the spread between polarisations. r²SCAN misplaces the f levels of uranium, so the transitions from or to them are unreliable.", "Spin–orbit coupling, which is left out, narrows the least direct gap by 0.22 eV, and may move the onsets by as much.", "A uranyl group also absorbs light from about 2.5 eV (Skrodzki et al., 2018, Sci. Rep. 8, 11629), by an excitation within the group, which a band gap leaves out.", "The remaining notes are on the crystal's structure and ground state.", "The ground state's band edges weren't searched for again with spin–orbit coupling, so its gap with that may be too wide."]}, "run_times": {"this_property": ["HSE06 single point with band energies (36 atoms, 24 k-points, bands at 5 k-points): 3.5 min on 32 vCPUs (AMD EPYC).", "r²SCAN single point with independent-particle optics (36 atoms, 36 k-points, 322 bands, k·p interpolation between the k-points): 63 s on 16 vCPUs (AMD EPYC).", "r²SCAN single point with independent-particle optics (36 atoms, 36 k-points, 1 k-point for the optics, 120 empty bands): 30 s on 16 vCPUs (AMD EPYC).", "Together these used 2.3 vCPU-hours."]}}